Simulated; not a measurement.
{"film": "amorphous In–Zn oxide (In:Zn = 1:5)", "defect": "one added H", "method": "Plane-wave PAW DFT in VASP 6.6.1, with the potentials In_d, Ga_d_GW, Zn, O and H, at 450 eV, in a periodic amorphous cell of about 72 metal atoms, made self-consistent at the one k-point (¼, ¼, ¼). Each run begins with a rough one in PBEsol, which in a charged cell gives a BRMIX warning, as it starts from neutral atoms. Every run is a single point at a structure that r²SCAN relaxed in our DFT code, in a cell that a learned potential had quenched. A defect's structure is a minimum from a search about one site. It needn't be the lowest there, nor its charge the stable one. The cell has one defect for about 100 O, and a uniform background cancels any charge. Its O are matched to the perfect film's by the least movement, which also names any vacant site, and a distance from the defect is from the nearest of that site and its H. The O K edge is the absorption of X-rays by one O's 1s electron, in the dipole approximation, as the mean of three polarisations. The cell is made self-consistent, without spin, with a whole 1s electron or half of one taken from that O and from the cell, in the meta-GGA r²SCAN or LAK. With that density held, the empty levels are found at four special k-points. A line's energy is its level, plus the cost in total energy of the whole hole in the same functional, plus one constant for each method, which puts crystalline ZnO's highest peak at 537.6 eV, the median of seven published spectra, which span 1.1 eV. Lines are Gaussians, 1 eV wide at half height, and there are no vibrations or excitations of a second electron. Everything is for 528 to 548 eV. The edge is where the cross-section first reaches 0.25 Mb, the mean energy is weighted by it, and a peak is a maximum that stands out by 3% of the highest. An initial-state shift is the depth of r²SCAN's 1s level with no hole, less the mean in the perfect cell. For that, the levels of the half of the atoms that lie furthest from the defect are aligned with the perfect cell's. The O is the hydroxyl's, or at a vacancy the one within 4 Å whose level the vacancy changes most, up or down. It's compared with the O at the same site of the perfect film. A film's spectrum would be the mean over all its O. The initial-state shifts aren't corrected for the charged defect's periodic images or background. In, Ga and Zn count as bonded to O within 2.65, 2.35 and 2.5 Å, and to H within 2.45, 2.2 and 2.25, and H to O within 1.3.", "film's_making": "The film is modelled by 6 cubic, periodic and stoichiometric cells of 150 atoms, with no surface and no hydrogen of their own. A learned potential cooled each from a melt, at 30 K/ps from 1,900 to 700 K, at no pressure. Most compositions were cooled more slowly, but those like this one then tend to crystallise. 2 more of this film's cells were dropped for beginning to crystallise. r²SCAN relaxed the cells to zero pressure, though a cube keeps a shear stress of about 1 GPa, and aged them: it put a vacancy (neutral, and +2) or a proton at each O, or a hydride beside each metal atom, relaxed, undid that and relaxed again, and kept any form that was over 0.04 eV lower with no O–O or metal–metal bond. A wider search can still find lower ones. A sputtered or ALD film isn't made so, and its structure may differ.", "known_errors": "At three sites in r²SCAN with a whole hole, a 3×3×3 mesh in place of the four k-points changed the cross-section by 1% on average, and moved the edge and peaks by at most 0.1 eV, though a faint peak can come or go. No larger cell was tried, and no second code has repeated a spectrum.", "lab_check": "Six measured peaks of crystalline β-Ga₂O₃, In₂O₃ and Mg(OH)₂ were compared with our nearest ones. On the scale that we had fixed beforehand, from the highest peaks of ZnO and MgO, r²SCAN's with a whole hole were 1.0 eV off on average, or 30% of the peaks' spacing, which misses our bar of 15%. That matched different peaks of MgO, so after seeing the spectra we set the scale here on ZnO alone. On it the miss is 0.5 eV (15%) with a whole hole in either functional, which is no fresh test. Half a hole does as well on the oxides, but gives no separate first peak in the hydroxide. The heights weren't checked, and we found no measured spectrum of a film like these or of a defect.", "series": "O K edges: added H atoms in amorphous In–Zn oxide (In:Zn = 1:5)", "cell": {"name": "cell 6, site 120", "atoms_with_no_defect": "In12 Zn60 O78", "side_Å": 12.22, "film's_density_g/cm³": 5.92}, "charge": "+1", "hydrogen_is": "a hydroxyl", "atoms_within_4_Å_of_the_defect_or_described_below,_by_their_numbers_in_this_cell,_xyz_in_Å": "H 150: 0.00 0.00 0.00; O 87: -0.91 -0.40 -0.05; O 120: 1.54 0.57 0.30; Zn 65: -0.46 -1.36 1.76; Zn 53: 1.51 0.48 -1.77; Zn 42: 0.79 2.36 0.11; Zn 18: -1.18 -1.61 -1.57; O 122: -1.00 2.43 0.96; Zn 67: -2.63 0.98 0.24; Zn 41: 1.72 0.57 2.31; O 111: -0.05 0.02 3.10; O 80: 0.80 2.32 -1.97; O 101: 1.12 -2.47 1.77; Zn 56: -1.24 1.57 2.73; O 107: 0.36 -2.90 -1.76; Zn 48: -1.18 2.60 -2.03; O 89: 1.09 -0.50 -3.39; O 132: -3.62 -0.73 -0.30; Zn 38: 3.66 0.68 0.13; O 106: -2.12 -2.24 2.10; O 116: -3.08 0.94 2.20; Zn 32: -3.07 -2.47 0.40; O 90: 3.47 0.57 -1.85", "O": "atom 87", "is": "a hydroxyl's O", "neighbours_(and_how_many_O_each_metal_has)": "Zn at 1.97 Å (4 O), Zn at 2.09 Å (4 O), Zn at 2.22 Å (5 O); H at 0.993 Å", "from_the_defect_Å": 0.99, "in_the_perfect_film": "Zn at 1.92 Å (4 O), Zn at 2.01 Å (4 O), Zn at 2.07 Å (4 O), Zn at 2.12 Å (5 O)", "moved_from_there_Å": 0.48, "initial-state_shift_in_r²SCAN_eV": 0.84, "of_which_the_change_from_the_perfect_film_eV": 0.84, "absorption_in_the_perfect_film": {"cross-section_in_Mb_at_every_0.5_eV_from_528_eV": {"r²SCAN, whole hole": "0.00 0.00 0.00 0.00 0.00 0.02 0.06 0.14 0.27 0.46 0.71 1.00 1.22 1.24 1.13 0.99 0.81 0.70 0.59 0.57 0.62 0.55 0.48 0.46 0.46 0.43 0.36 0.32 0.33 0.34 0.38 0.44 0.46 0.43 0.40 0.41 0.44 0.46 0.48 0.50 0.47", "r²SCAN, half a hole": "0.00 0.00 0.00 0.01 0.02 0.06 0.11 0.19 0.30 0.45 0.64 0.91 1.13 1.23 1.31 1.27 1.14 0.91 0.78 0.82 0.77 0.67 0.62 0.61 0.59 0.49 0.42 0.40 0.40 0.42 0.48 0.52 0.50 0.47 0.46 0.48 0.50 0.53 0.55 0.54 0.50", "LAK, whole hole": "0.00 0.00 0.00 0.00 0.01 0.02 0.07 0.16 0.29 0.48 0.74 1.02 1.21 1.19 1.08 0.94 0.76 0.65 0.56 0.54 0.59 0.53 0.46 0.45 0.44 0.42 0.35 0.31 0.31 0.32 0.35 0.42 0.45 0.41 0.40 0.40 0.43 0.45 0.47 0.49 0.47"}, "peaks_in_eV_(and_Mb)": {"r²SCAN, whole hole": "534.2 (1.26), 538.0 (0.62), 543.9 (0.47)", "r²SCAN, half a hole": "535.1 (1.31), 537.6 (0.82), 543.5 (0.52), 547.1 (0.55)", "LAK, whole hole": "534.2 (1.23), 538.0 (0.59), 543.9 (0.45)"}, "edge_eV": {"r²SCAN, whole hole": 531.94, "r²SCAN, half a hole": 531.78, "LAK, whole hole": 531.85}, "mean_energy_eV": {"r²SCAN, whole hole": 538.58, "r²SCAN, half a hole": 538.68, "LAK, whole hole": 538.53}}, "absorption_with_the_defect": {"cross-section_in_Mb_at_every_0.5_eV_from_528_eV": {"r²SCAN, whole hole": "0.00 0.00 0.00 0.00 0.00 0.00 0.00 0.01 0.03 0.08 0.17 0.31 0.48 0.68 0.83 0.90 0.92 0.90 0.89 0.86 0.98 1.23 1.37 1.18 0.89 0.70 0.60 0.55 0.48 0.42 0.39 0.39 0.39 0.36 0.35 0.33 0.32 0.34 0.38 0.44 0.45", "r²SCAN, half a hole": "0.00 0.00 0.00 0.00 0.00 0.00 0.00 0.02 0.05 0.11 0.20 0.32 0.45 0.56 0.70 0.82 0.84 0.86 0.85 0.87 0.90 0.97 1.06 1.14 1.19 1.07 0.98 0.90 0.76 0.66 0.62 0.60 0.54 0.49 0.44 0.42 0.41 0.43 0.48 0.51 0.48", "LAK, whole hole": "0.00 0.00 0.00 0.00 0.00 0.00 0.00 0.01 0.03 0.08 0.17 0.30 0.46 0.65 0.80 0.88 0.91 0.89 0.89 0.87 0.96 1.20 1.37 1.21 0.89 0.68 0.58 0.53 0.47 0.41 0.37 0.37 0.38 0.36 0.34 0.33 0.32 0.33 0.36 0.42 0.45"}, "peaks_in_eV_(and_Mb)": {"r²SCAN, whole hole": "535.8 (0.92), 539.0 (1.37)", "r²SCAN, half a hole": "539.9 (1.19)", "LAK, whole hole": "539.0 (1.38)"}, "edge_eV": {"r²SCAN, whole hole": 533.3, "r²SCAN, half a hole": 533.21, "LAK, whole hole": 533.33}, "mean_energy_eV": {"r²SCAN, whole hole": 539.43, "r²SCAN, half a hole": 539.98, "LAK, whole hole": 539.42}}, "change_from_the_perfect_film_eV": {"edge": {"r²SCAN, whole hole": 1.37, "r²SCAN, half a hole": 1.43, "LAK, whole hole": 1.48}, "mean energy": {"r²SCAN, whole hole": 0.85, "r²SCAN, half a hole": 1.3, "LAK, whole hole": 0.89}}, "run_times": ["r²SCAN ground state, with core levels and field gradients, in VASP, 2 runs (150 to 151 atoms): 412 to 516 s each on 16 vCPUs (AMD EPYC).", "r²SCAN single point with a core hole, and its absorption at that density, in VASP, 2 runs (150 to 151 atoms): 1,601 to 2,236 s each on 16 vCPUs (AMD EPYC).", "r²SCAN single point with half a core hole, and its absorption at that density, in VASP, 2 runs (150 to 151 atoms): 822 to 904 s each on 16 vCPUs (AMD EPYC).", "LAK single point with a core hole, and its absorption at that density, in VASP, 2 runs (150 to 151 atoms): 1,254 to 1,294 s each on 16 vCPUs (AMD EPYC).", "LAK ground state, with core levels and field gradients, in VASP, 2 runs (150 to 151 atoms): 394 to 535 s each on 16 vCPUs (AMD EPYC)."]}